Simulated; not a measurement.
{"formula": "KAuBr2", "space_group": "R-3m", "property": "refractive index and optical absorption", "method": {"name": "r²SCAN+rVV10 by independent particles, moved to HSE06's gap, without excitons, local fields, phonons or spin–orbit coupling", "program": "dft", "known_error": "In our tests on 54 crystals with direct gaps over 1.2 eV, it missed the refractive index measured below the gap by 3% on average, while Abbe numbers were about a quarter too high, and absorption near the edge was often only half the measured."}, "notes": ["If p, d or f levels of Au form a band edge, spin–orbit coupling mixes them, which can brighten a weak or forbidden transition, though not one that parity forbids.", "The onsets rest on HSE06's gap, which is too narrow in such halides, and leave out excitons, which lower a real edge and so take back part of that error. In our tests on five, that gap lay from 1.5 eV under the measured edge of absorption to 0.3 above it.", "The remaining notes are on the crystal's structure and ground state.", "In our tests on compounds of Rh, Ir, Pd, Pt or Au with oxygen or a halogen, the gap in r²SCAN+rVV10 was typically 30 to 50% narrower than HSE06's, which may itself be too wide.", "With spin–orbit coupling a gap in r²SCAN+rVV10 is usually too narrow, so it needn't be nearer the real one than the gap without."], "caution": "Some of these results are doubtful; see the notes after them.", "structure": {"cell": {"a": 5.004, "c": 23.204}, "sites": [["K", "3a", 0, 0, 0], ["Au", "3b", 0, 0, 0.5], ["Br", "6c", 0, 0, 0.3968]], "relaxed_in": "r²SCAN+rVV10", "starting_structure": "a calculated one from the Alexandria database"}, "values": {"refractive_index_at_long_wavelengths": 1.66, "electronic_permittivity": 2.74, "refractive_index_at_589_nm": 1.69, "refractive_index_at_589_nm_by_polarisation": {"across c": 1.6, "along c": 1.85}, "birefringence_at_long_wavelengths": 0.232, "birefringence_at_589_nm": 0.253, "abbe_number": 31, "onset_of_direct_absorption_at_1_per_μm_eV": 4.99, "onset_above_band_gap_eV": 0.57, "onset_of_direct_absorption_at_10_per_μm_eV": 5.64, "direct_absorption_at_589_nm_per_μm": 0, "efficiency_of_an_ideal_solar_cell_0.5_μm_thick_by_direct_absorption_percent": 0.0}, "ground_state": {"method": "r²SCAN+rVV10", "program": "dft", "energy_above_hull_meV_per_atom": 153, "magnetic_order": "none"}, "notes_on_the_results": {"notes": ["Every transition is moved up by 0.98 eV, which makes the least direct gap 4.81 eV, as in HSE06. The band gap in HSE06 is 4.42 eV, and without phonons nothing is absorbed between the two.", "The transition across r²SCAN+rVV10's least direct gap, at Γ, is forbidden or nearly so: its Kane energy 2|p|²/m is under 0.01 eV. The first transition at that point whose mean Kane energy is 1 eV or more lies 0.91 eV higher.", "The polarisations' onsets lie close together: their spread, from where one reaches 1 per μm to where all do, is 0.03 eV.", "Up to 12 eV, the mean ε₂, smoothed by 0.1 eV, has 5 peaks, of which the lowest in energy and the most prominent are 1.5 at 6.1 eV, 6.3 at 7.9 eV, 3.1 at 8.6 eV and 2.4 at 11.1 eV.", "Spin–orbit coupling, which is left out, narrows the least direct gap by 0.32 eV, and may move the onsets by as much."]}, "run_times": {"this_property": ["HSE06 single point (4 atoms, 32 k-points): 6 s on 16 vCPUs (Intel Xeon).", "r²SCAN+rVV10 single point with independent-particle optics (4 atoms, 108 k-points, 50 bands, k·p interpolation between the k-points): 19 s on 4 vCPUs (Intel Xeon).", "r²SCAN+rVV10 single point with independent-particle optics (4 atoms, 108 k-points, 1 k-point for the optics, 14 empty bands): 13 s on 4 vCPUs (Intel Xeon).", "Together these used 3.7 vCPU-minutes."]}}